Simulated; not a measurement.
{"formula": "PtAs2", "space_group": "Pa-3", "property": "the elastic constants, and the bulk, shear and Young's moduli", "method": {"name": "small strains, starting from the crystal as relaxed in LDA", "program": "our DFT code", "run_in": "LDA", "as_run": ["Our DFT code strained the relaxed crystal, in LDA."], "in_general": "The cell is strained slightly along each independent direction, its atoms are relaxed, and the elastic constants are read from the stresses, in the ground state's own method and magnetic order. The moduli are Hill's means for a dense polycrystal at 0 K. They say how a perfect crystal gives at first, and nothing of when it yields or breaks. Our DFT code, VASP or ABINIT gives the forces and stresses, and our own scripts fit the constants to them. Outside our DFT code they also relax the atoms, and they correct VASP's stress for its cutoff."}, "notes": ["Our DFT code strained the relaxed crystal, in LDA."], "structure": {"cell": {"a": 5.943}, "sites": [["Pt", "4a", 0, 0, 0], ["As", "8c", 0.3831, 0.3831, 0.3831]], "relaxed_in": "LDA", "starting_structure": "a measured one from the Crystallography Open Database"}, "values": {"bulk_modulus_in_GPa": 164, "shear_modulus_in_GPa": 97, "Young's_modulus_in_GPa": 242}, "notes_on_the_results": {"notes": ["Elastic constants in GPa (atoms relaxed under strains of about 1%): C₁₁ = 342, C₁₂ = 75.5, C₄₄ = 77.7.", "A polycrystal, by Hill's mean: bulk modulus 164 GPa, shear modulus 96.5 GPa, Young's modulus 242 GPa, Poisson's ratio 0.25."]}, "run_times": {"this_calculation": ["Our DFT code, LDA relaxation in a fixed cell for the elastic constants, 2 runs (12 atoms, 12×12×12 k-mesh, 4 steps): 74 s to 2.6 min each on 16 vCPUs."]}}